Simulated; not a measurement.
{"formula": "YMoN2", "space_group": "Pnma", "property": "electric field gradients and quadrupole couplings", "method": {"name": "r²SCAN", "program": "dft", "known_error": "In our tests on 74 crystals, 83 quadrupole couplings of various elements lay typically 10% from the measured ones, and within 25% four times in five, though small ones can be far off."}, "notes": ["The gradients are for atoms at rest. Vzz is the tensor's principal value of largest size. A coupling is the size of eQVzz/h, for the isotope's tabulated quadrupole moment Q (Stone, IAEA, INDC(NDS)-0833, 2021). A site's number counts its element's sites in the structure's order."], "caution": "Some of these results are doubtful; see the notes after them.", "structure": {"cell": {"a": 5.705, "b": 3.189, "c": 10.548}, "sites": [["Y", "4c", 0.0777, 0.25, 0.1468], ["Mo", "4c", 0.4364, 0.25, 0.9083], ["N", "4c", 0.1649, 0.25, 0.7496], ["N", "4c", 0.2589, 0.25, 0.4928]], "relaxed_in": "r²SCAN", "starting_structure": "a calculated one from the Alexandria database"}, "values": {"sites": {"Y": {"Vzz_1e21_V_per_m2": 3.13, "asymmetry": 0.5}, "Mo": {"Vzz_1e21_V_per_m2": -9.25, "asymmetry": 0.38, "isotope": "95Mo", "quadrupole_coupling_size_MHz": 4.92, "highest_NQR_line_MHz": 1.44}, "N1": {"Vzz_1e21_V_per_m2": -3.57, "asymmetry": 0.98, "isotope": "14N", "quadrupole_coupling_size_MHz": 1.76, "highest_NQR_line_MHz": 1.76}, "N2": {"Vzz_1e21_V_per_m2": 1.27, "asymmetry": 0.61, "Vzz_axis": "along b", "isotope": "14N", "quadrupole_coupling_size_MHz": 0.626, "highest_NQR_line_MHz": 0.566}}}, "ground_state": {"method": "r²SCAN", "program": "dft", "energy_above_hull_meV_per_atom": 0, "magnetic_order": "none"}, "notes_on_the_results": {"notes": ["By Löwdin's projections, N1's p orbital along the axis of Vzz holds 1.48 electrons, and the two across it 1.37 each on average; N2's p orbital along the axis of Vzz holds 1.36 electrons, and the two across it 1.39 each on average. These counts move charge from anions to cations, so they compare only between sites with like neighbours, and to about 0.03 electron. In our tests an imbalance of under 0.2 electron followed the gradient poorly.", "At Y and Mo, a coarser mesh of k-points may change the gradient by up to a quarter, or by 0.04 × 10²¹ V/m² where it is small.", "Where the asymmetry is near 1, Vzz's sign and axis say little."]}, "run_times": {"this_property": ["r²SCAN single point with electric field gradients, 2 runs (16 atoms): 8 s (504 k-points) and 12 s (990 k-points) on 16 vCPUs (AMD EPYC).", "r²SCAN single point (16 atoms, 504 k-points): 11 s on 16 vCPUs (AMD EPYC).", "Together these used 8.3 vCPU-minutes."]}}